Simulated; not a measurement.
{"series": "Metals through monolayer 1H-MoS₂ with Re in place of one Mo", "what_changes": "the metal", "about": "These values are gathered from the members' own records, and the series may have further members that aren't given here. A pair of members is compared in the methods that have both. The methods disagree on it if two put it in opposite orders, each by more than any stated margin, and it's otherwise too close to tell if one is within that margin. Signs are counted likewise. A percentage is null where the mean size is within the margin. Agreement between methods doesn't show that they're right.", "quantities": [{"quantity": "the barrier for one neutral atom to pass through, from where it lands on the upper face (0 where it falls into the opening; a low one can hide a deep trap, as it leaves out the energy to get away), in eV", "methods_and_checks": ["Plane-wave PAW DFT in our DFT code, on a neutral, free-standing sheet. r²SCAN+rVV10 (in TaS₂ and NbS₂, rev-vdW-DF2) relaxed the minima and paths, which the learned potential PET-MAD-S 1.6 proposed, and the other functionals are single points at its structures. The barriers are unchecked, as we found no measured one for a metal's passage through a known opening. Against related measurements, mostly on supported sheets or bulk crystals, r²SCAN+rVV10 missed two of our marks. Taking a top under the free atom's energy plus 0.3 eV as passable, it gave 4 of 5 reported outcomes (3 of them inferred with DFT's help), but not the only one that was blocked, Au at bilayer silica. For K on graphene it gave a binding 46% (0.46 eV) stronger, and a height just over 7% lower, than those on graphite, against marks of 25% and 7%. It met our marks on 6 bond lengths in graphene's holes (1.2% off on average; 4 are EXAFS fits of N-doped carbon powders) and on adatoms' sites and magnetism (5 of 6 right, but not Co's site). The search can miss a lower path or minimum. A second one, with other random starts and twice the effort, moved 5 of 58 random cases' barriers by over 0.1 eV: one down by 0.4 eV (53%), and four up by 8 to 14%. Another learned potential led DFT to a barrier over 0.1 eV lower in 2 of 27 (by 4 to 5%), and to such a deeper minimum in 1 of 28 (by 7% of its binding). Cells about twice as large moved 10 barriers by 0.05 eV on average (1.5% of their mean, but 45% of the smallest), and their binding energies by up to 7%, though the cases that depend most on the k-mesh weren't among them. In 4 cases VASP, on the same structures, differed by up to 0.02 eV in the barrier (at most 8%) and up to 0.13 eV in the binding energy (29% of that one)."], "members": [{"member": "Li", "r²SCAN+rVV10": 3.28, "rev-vdW-DF2": 3.39, "RPBE": 3.35}, {"member": "Na", "r²SCAN+rVV10": 7.26, "HSE06+rVV10": 7.06, "rev-vdW-DF2": 7.17, "RPBE": 7.37}, {"member": "Al", "r²SCAN+rVV10": 2.67, "HSE06+rVV10": 2.53, "rev-vdW-DF2": 2.95, "RPBE": 2.96}, {"member": "K", "r²SCAN+rVV10": 10.38, "HSE06+rVV10": 10.11, "rev-vdW-DF2": 9.99, "RPBE": 10.58}, {"member": "Ca", "r²SCAN+rVV10": 5.77, "HSE06+rVV10": 5.43, "rev-vdW-DF2": 5.65, "RPBE": 5.96}, {"member": "Ti", "r²SCAN+rVV10": 1.57, "HSE06+rVV10": 1.25, "rev-vdW-DF2": 1.58, "RPBE": 1.75}, {"member": "V", "note": "A trap lies on the path, out of which the atom has to climb about 2.0 eV in r²SCAN+rVV10, more than the barrier from above. In r²SCAN+rVV10 the cell's moment is 4 μB at the upper landing and 0 at the top, so the barrier assumes that the spin changes freely on the way.", "r²SCAN+rVV10": 1.18, "HSE06+rVV10": 1.09, "rev-vdW-DF2": 0.8, "RPBE": 1.22}, {"member": "Cr", "note": "In r²SCAN+rVV10 the cell's moment is 5 μB at the upper landing and 1 at the top, so the barrier assumes that the spin changes freely on the way. The top is a crossing of two electronic states, and not a smooth saddle. Other functionals would put that crossing elsewhere, so their single points there are probably too low.", "r²SCAN+rVV10": 1.88, "HSE06+rVV10": 2.43, "rev-vdW-DF2": 1.06, "RPBE": 1.56}, {"member": "Fe", "r²SCAN+rVV10": 1.9, "HSE06+rVV10": 1.82, "rev-vdW-DF2": 1.85, "RPBE": 2.19}, {"member": "Ni", "r²SCAN+rVV10": 2.95, "HSE06+rVV10": 2.8, "rev-vdW-DF2": 2.98, "RPBE": 3.25}, {"member": "Cu", "note": "In r²SCAN+rVV10 the cell's moment is 2 μB at the upper landing and 0 at the top, so the barrier assumes that the spin changes freely on the way.", "r²SCAN+rVV10": 3.31, "HSE06+rVV10": 3.42, "rev-vdW-DF2": 3.34, "RPBE": 3.66}, {"member": "Zn", "r²SCAN+rVV10": 4.06, "HSE06+rVV10": 3.95, "rev-vdW-DF2": 4.56, "RPBE": 4.9}, {"member": "Ga", "r²SCAN+rVV10": 4.0, "HSE06+rVV10": 3.89, "rev-vdW-DF2": 4.28, "RPBE": 4.45}, {"member": "Sr", "r²SCAN+rVV10": 7.76, "HSE06+rVV10": 7.32, "rev-vdW-DF2": 7.44, "RPBE": 7.85}, {"member": "Y", "note": "A trap lies on the path, out of which the atom has to climb about 4.7 eV in r²SCAN+rVV10, more than the barrier from above.", "r²SCAN+rVV10": 3.66, "HSE06+rVV10": 3.04, "rev-vdW-DF2": 3.64, "RPBE": 3.96}, {"member": "Zr", "r²SCAN+rVV10": 2.01, "HSE06+rVV10": 1.47, "rev-vdW-DF2": 2.05, "RPBE": 2.28}, {"member": "Nb", "note": "In r²SCAN+rVV10 the cell's moment is 4 μB at the upper landing and 0 at the top, so the barrier assumes that the spin changes freely on the way.", "r²SCAN+rVV10": 1.31, "HSE06+rVV10": 0.49, "rev-vdW-DF2": 1.23, "RPBE": 1.71}, {"member": "Mo", "note": "A trap lies on the path, out of which the atom has to climb about 3.0 eV in r²SCAN+rVV10, more than the barrier from above. In r²SCAN+rVV10 the cell's moment is 3 μB at the upper landing and 1 at the top, so the barrier assumes that the spin changes freely on the way.", "r²SCAN+rVV10": 1.62, "HSE06+rVV10": 1.05, "rev-vdW-DF2": 1.48, "RPBE": 1.91}, {"member": "Ru", "r²SCAN+rVV10": 3.08, "HSE06+rVV10": 2.69, "rev-vdW-DF2": 3.02, "RPBE": 3.42}, {"member": "Rh", "r²SCAN+rVV10": 4.22, "HSE06+rVV10": 3.88, "rev-vdW-DF2": 4.16, "RPBE": 4.52}, {"member": "Pd", "r²SCAN+rVV10": 4.71, "HSE06+rVV10": 4.51, "rev-vdW-DF2": 4.63, "RPBE": 5.06}, {"member": "Ag", "r²SCAN+rVV10": 5.3, "HSE06+rVV10": 4.96, "rev-vdW-DF2": 5.43, "RPBE": 6.01}, {"member": "In", "r²SCAN+rVV10": 5.87, "HSE06+rVV10": 5.53, "rev-vdW-DF2": 5.97, "RPBE": 6.26}, {"member": "Sn", "note": "A trap lies on the path, out of which the atom has to climb about 5.6 eV in r²SCAN+rVV10, more than the barrier from above.", "r²SCAN+rVV10": 5.13, "HSE06+rVV10": 4.34, "rev-vdW-DF2": 5.23, "RPBE": 5.59}, {"member": "Sb", "note": "A trap lies on the path, out of which the atom has to climb about 6.3 eV in r²SCAN+rVV10, more than the barrier from above. The finer k-mesh moved r²SCAN+rVV10's binding energy from 0.56 to 0.70 eV, so it probably depends on the cell's size too.", "r²SCAN+rVV10": 5.72, "HSE06+rVV10": 4.8, "rev-vdW-DF2": 5.84, "RPBE": 6.16}, {"member": "Cs", "note": "In r²SCAN+rVV10 the cell's moment is 0 μB at the upper landing and 2 at the top, so the barrier assumes that the spin changes freely on the way.", "r²SCAN+rVV10": 13.47, "HSE06+rVV10": 12.6, "rev-vdW-DF2": 12.89, "RPBE": 13.59}, {"member": "Hf", "r²SCAN+rVV10": 1.59, "HSE06+rVV10": 1.15, "rev-vdW-DF2": 1.73, "RPBE": 1.91}, {"member": "Ta", "r²SCAN+rVV10": 2.86, "HSE06+rVV10": 2.31, "rev-vdW-DF2": 2.84, "RPBE": 3.05}, {"member": "W", "note": "A trap lies on the path, out of which the atom has to climb about 3.2 eV in r²SCAN+rVV10, more than the barrier from above.", "r²SCAN+rVV10": 2.68, "HSE06+rVV10": 2.41, "rev-vdW-DF2": 2.57, "RPBE": 2.6}, {"member": "Re", "note": "In r²SCAN+rVV10 the cell's moment is 2 μB at the upper landing and 0 at the top, so the barrier assumes that the spin changes freely on the way.", "r²SCAN+rVV10": 3.04, "HSE06+rVV10": 2.58, "rev-vdW-DF2": 2.77, "RPBE": 3.03}, {"member": "Ir", "r²SCAN+rVV10": 3.35, "HSE06+rVV10": 2.93, "rev-vdW-DF2": 3.37, "RPBE": 3.7}, {"member": "Pt", "note": "The top is a crossing of two electronic states, and not a smooth saddle. Other functionals would put that crossing elsewhere, so their single points there are probably too low.", "r²SCAN+rVV10": 3.63, "HSE06+rVV10": 3.19, "rev-vdW-DF2": 3.77, "RPBE": 4.16}, {"member": "Au", "r²SCAN+rVV10": 5.34, "HSE06+rVV10": 4.72, "rev-vdW-DF2": 5.57, "RPBE": 6.2}, {"member": "Pb", "note": "In r²SCAN+rVV10 the cell's moment is 3 μB at the upper landing and 1 at the top, so the barrier assumes that the spin changes freely on the way.", "r²SCAN+rVV10": 6.3, "HSE06+rVV10": 5.44, "rev-vdW-DF2": 6.27, "RPBE": 6.82}, {"member": "Bi", "note": "In r²SCAN+rVV10 the cell's moment is 2 μB at the upper landing and 0 at the top, so the barrier assumes that the spin changes freely on the way. The finer k-mesh moved r²SCAN+rVV10's binding energy from 0.33 to 0.44 eV, so it probably depends on the cell's size too.", "r²SCAN+rVV10": 6.73, "HSE06+rVV10": 5.98, "rev-vdW-DF2": 6.21, "RPBE": 6.89}]}, {"quantity": "the atom's binding energy in the deepest minimum that was found at the opening with the sheet's atoms in their places, from the free atom (positive where it binds), in eV", "methods_and_checks": ["Plane-wave PAW DFT in our DFT code, on a neutral, free-standing sheet. r²SCAN+rVV10 (in TaS₂ and NbS₂, rev-vdW-DF2) relaxed the minima and paths, which the learned potential PET-MAD-S 1.6 proposed, and the other functionals are single points at its structures. The barriers are unchecked, as we found no measured one for a metal's passage through a known opening. Against related measurements, mostly on supported sheets or bulk crystals, r²SCAN+rVV10 missed two of our marks. Taking a top under the free atom's energy plus 0.3 eV as passable, it gave 4 of 5 reported outcomes (3 of them inferred with DFT's help), but not the only one that was blocked, Au at bilayer silica. For K on graphene it gave a binding 46% (0.46 eV) stronger, and a height just over 7% lower, than those on graphite, against marks of 25% and 7%. It met our marks on 6 bond lengths in graphene's holes (1.2% off on average; 4 are EXAFS fits of N-doped carbon powders) and on adatoms' sites and magnetism (5 of 6 right, but not Co's site). The search can miss a lower path or minimum. A second one, with other random starts and twice the effort, moved 5 of 58 random cases' barriers by over 0.1 eV: one down by 0.4 eV (53%), and four up by 8 to 14%. Another learned potential led DFT to a barrier over 0.1 eV lower in 2 of 27 (by 4 to 5%), and to such a deeper minimum in 1 of 28 (by 7% of its binding). Cells about twice as large moved 10 barriers by 0.05 eV on average (1.5% of their mean, but 45% of the smallest), and their binding energies by up to 7%, though the cases that depend most on the k-mesh weren't among them. In 4 cases VASP, on the same structures, differed by up to 0.02 eV in the barrier (at most 8%) and up to 0.13 eV in the binding energy (29% of that one)."], "members": [{"member": "Li", "r²SCAN+rVV10": 2.11, "HSE06+rVV10": 2.21, "rev-vdW-DF2": 2.01, "RPBE": 1.71}, {"member": "Na", "r²SCAN+rVV10": 1.68, "HSE06+rVV10": 1.74, "rev-vdW-DF2": 1.43, "RPBE": 1.13}, {"member": "Al", "r²SCAN+rVV10": 1.85, "HSE06+rVV10": 2.02, "rev-vdW-DF2": 1.85, "RPBE": 1.36}, {"member": "K", "r²SCAN+rVV10": 2.13, "HSE06+rVV10": 2.19, "rev-vdW-DF2": 1.88, "RPBE": 1.5}, {"member": "Ca", "r²SCAN+rVV10": 2.09, "HSE06+rVV10": 1.96, "rev-vdW-DF2": 1.69, "RPBE": 1.08}, {"member": "Ti", "note": "In r²SCAN+rVV10 a minimum with an atom of the sheet out of its place lies 1.24 eV deeper.", "HSE06+rVV10": 2.74, "rev-vdW-DF2": 3.47, "RPBE": 2.76}, {"member": "V", "note": "In r²SCAN+rVV10 a minimum with an atom of the sheet out of its place lies 0.11 eV deeper.", "r²SCAN+rVV10": 3.31, "HSE06+rVV10": 2.54, "rev-vdW-DF2": 3.9, "RPBE": 3.08}, {"member": "Cr", "note": "The top is a crossing of two electronic states, and not a smooth saddle. Other functionals would put that crossing elsewhere, so their single points there are probably too low.", "r²SCAN+rVV10": 1.44, "HSE06+rVV10": 1.35, "rev-vdW-DF2": 1.5, "RPBE": 0.94}, {"member": "Fe", "r²SCAN+rVV10": 2.35, "HSE06+rVV10": 1.19, "rev-vdW-DF2": 2.9, "RPBE": 2.14}, {"member": "Ni", "r²SCAN+rVV10": 3.28, "HSE06+rVV10": 2.31, "rev-vdW-DF2": 3.43, "RPBE": 2.65}, {"member": "Cu", "r²SCAN+rVV10": 1.87, "HSE06+rVV10": 1.55, "rev-vdW-DF2": 1.41, "RPBE": 0.84}, {"member": "Zn", "r²SCAN+rVV10": 0.18, "HSE06+rVV10": 0.2, "rev-vdW-DF2": 0.15, "RPBE": -0.15}, {"member": "Ga", "r²SCAN+rVV10": 1.67, "HSE06+rVV10": 1.83, "rev-vdW-DF2": 1.65, "RPBE": 1.1}, {"member": "Sr", "r²SCAN+rVV10": 2.14, "HSE06+rVV10": 2.14, "rev-vdW-DF2": 1.59, "RPBE": 1.0}, {"member": "Y", "note": "In r²SCAN+rVV10 a minimum with an atom of the sheet out of its place lies 1.03 eV deeper.", "r²SCAN+rVV10": 3.26, "HSE06+rVV10": 3.39, "rev-vdW-DF2": 3.12, "RPBE": 2.41}, {"member": "Zr", "note": "In r²SCAN+rVV10 a minimum with an atom of the sheet out of its place lies 1.93 eV deeper.", "HSE06+rVV10": 3.9, "rev-vdW-DF2": 4.0, "RPBE": 3.16}, {"member": "Nb", "note": "In r²SCAN+rVV10 a minimum with an atom of the sheet out of its place lies 0.65 eV deeper.", "r²SCAN+rVV10": 4.66, "HSE06+rVV10": 4.82, "rev-vdW-DF2": 5.18, "RPBE": 4.15}, {"member": "Mo", "note": "In r²SCAN+rVV10 a minimum with an atom of the sheet out of its place lies 0.43 eV deeper.", "r²SCAN+rVV10": 2.75, "HSE06+rVV10": 2.7, "rev-vdW-DF2": 3.52, "RPBE": 2.39}, {"member": "Ru", "r²SCAN+rVV10": 3.57, "HSE06+rVV10": 3.06, "rev-vdW-DF2": 4.11, "RPBE": 3.15}, {"member": "Rh", "r²SCAN+rVV10": 4.06, "HSE06+rVV10": 3.55, "rev-vdW-DF2": 4.5, "RPBE": 3.54}, {"member": "Pd", "r²SCAN+rVV10": 2.67, "HSE06+rVV10": 2.17, "rev-vdW-DF2": 2.36, "RPBE": 1.54}, {"member": "Ag", "r²SCAN+rVV10": 0.97, "HSE06+rVV10": 0.83, "rev-vdW-DF2": 0.92, "RPBE": 0.35}, {"member": "In", "r²SCAN+rVV10": 1.67, "HSE06+rVV10": 1.83, "rev-vdW-DF2": 1.63, "RPBE": 1.06}, {"member": "Sn", "note": "In r²SCAN+rVV10 a minimum with an atom of the sheet out of its place lies 0.39 eV deeper.", "r²SCAN+rVV10": 1.24, "HSE06+rVV10": 1.2, "rev-vdW-DF2": 1.3, "RPBE": 0.71}, {"member": "Sb", "note": "In r²SCAN+rVV10 a minimum with an atom of the sheet out of its place lies 0.67 eV deeper. The finer k-mesh moved r²SCAN+rVV10's binding energy from 0.56 to 0.70 eV, so it probably depends on the cell's size too.", "r²SCAN+rVV10": 0.7, "HSE06+rVV10": 0.62, "rev-vdW-DF2": 1.1, "RPBE": 0.37}, {"member": "Cs", "r²SCAN+rVV10": 2.19, "HSE06+rVV10": 2.21, "rev-vdW-DF2": 1.87, "RPBE": 1.4}, {"member": "Hf", "note": "In r²SCAN+rVV10 a minimum with an atom of the sheet out of its place lies 1.25 eV deeper.", "r²SCAN+rVV10": 4.61, "HSE06+rVV10": 4.68, "rev-vdW-DF2": 4.33, "RPBE": 3.59}, {"member": "Ta", "note": "In r²SCAN+rVV10 a minimum with an atom of the sheet out of its place lies 0.55 eV deeper.", "r²SCAN+rVV10": 6.08, "HSE06+rVV10": 6.12, "rev-vdW-DF2": 6.0, "RPBE": 5.13}, {"member": "W", "note": "In r²SCAN+rVV10 a minimum with an atom of the sheet out of its place lies 0.54 eV deeper.", "r²SCAN+rVV10": 4.63, "HSE06+rVV10": 4.64, "rev-vdW-DF2": 5.09, "RPBE": 3.96}, {"member": "Re", "note": "In r²SCAN+rVV10 a minimum with an atom of the sheet out of its place lies 0.36 eV deeper.", "r²SCAN+rVV10": 4.09, "HSE06+rVV10": 3.75, "rev-vdW-DF2": 4.13, "RPBE": 3.14}, {"member": "Ir", "r²SCAN+rVV10": 4.31, "HSE06+rVV10": 4.07, "rev-vdW-DF2": 4.67, "RPBE": 3.65}, {"member": "Pt", "note": "In r²SCAN+rVV10 a minimum with an atom of the sheet out of its place lies 0.39 eV deeper. The top is a crossing of two electronic states, and not a smooth saddle. Other functionals would put that crossing elsewhere, so their single points there are probably too low.", "r²SCAN+rVV10": 3.21, "HSE06+rVV10": 2.86, "rev-vdW-DF2": 3.24, "RPBE": 2.34}, {"member": "Au", "r²SCAN+rVV10": 1.44, "HSE06+rVV10": 1.1, "rev-vdW-DF2": 1.51, "RPBE": 0.88}, {"member": "Pb", "r²SCAN+rVV10": 1.14, "HSE06+rVV10": 1.13, "rev-vdW-DF2": 1.2, "RPBE": 0.62}, {"member": "Bi", "note": "The finer k-mesh moved r²SCAN+rVV10's binding energy from 0.33 to 0.44 eV, so it probably depends on the cell's size too.", "r²SCAN+rVV10": 0.44, "HSE06+rVV10": 0.47, "rev-vdW-DF2": 0.96, "RPBE": 0.21}]}]}